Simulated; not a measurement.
{"material": "amorphous Al₅₀Bi₅₀ oxide", "nominal_atomic_percent": {"Al": 20.0, "Bi": 20.0, "O": 60.0}, "how_its_cells_were_made": "The learned potential PET-MAD-S 1.6 cooled 6 melts of about 100 atoms (starting temperature 3700 to 3900 K) at 81 to 85 K/ps, with its pressure corrected to DFT's, to 45% of their starting temperature, and then to 300 K in a few ps. VASP, in r²SCAN+rVV10 without spin, then relaxed each glass's atoms and volume at 0 K. Springs kept the hot anions from pairing. So fast a quench leaves more disorder than a real glass has, and the composition may really crystallise or unmix.", "cell": "Number 6 of 6. One cell's values scatter about the glass's.", "atoms_in_the_cell": {"Al": 20, "Bi": 20, "O": 60}, "structure": {"method": "A learned potential's quench, last relaxed in r²SCAN+rVV10 by our DFT code.", "cubic_cell_side_angstrom": 11.485, "positions_angstrom": {"Al": [[7.96, 9.05, 5.14], [5.34, 10.46, 5.53], [10.98, 0.07, 6.37], [10.82, 10.25, 3.6], [4.68, 4.45, 9.77], [5.83, 1.95, 0.03], [10.08, 5.72, 1.85], [1.37, 5.48, 3.26], [0.11, 2.39, 0.32], [9.92, 0.63, 1.49], [8.77, 8.64, 8.52], [3.89, 6.31, 2.1], [2.78, 0.72, 0.63], [3.79, 0.71, 3.82], [9.72, 2.85, 2.95], [5.51, 8.47, 0.52], [0.44, 8.6, 7.85], [7.51, 6.54, 6.99], [7.86, 11.45, 6.98], [1.44, 5.84, 6.41]], "Bi": [[10.18, 5.61, 8.8], [6.97, 11.47, 2.4], [3.91, 3.78, 6.09], [4.02, 3.37, 2.35], [4.78, 7.15, 5.33], [8.76, 0.15, 10.15], [9.11, 8.64, 0.81], [1.45, 5.7, 11.19], [2.24, 8.92, 2.56], [7.45, 5.95, 10.68], [5.34, 1.68, 8.36], [4.06, 7.16, 8.74], [10.73, 7.5, 5.02], [7.37, 6.18, 3.39], [0.91, 9.85, 10.87], [2.65, 11.47, 6.98], [4.75, 10.68, 10.35], [1.02, 3.1, 8.17], [0.87, 2.05, 4.41], [8.97, 3.04, 6.42]], "O": [[5.6, 3.54, 10.92], [4.24, 1.21, 11.27], [7.08, 7.66, 0.48], [10.34, 3.25, 7.99], [9.54, 6.8, 3.17], [2.3, 4.02, 3.43], [11.45, 10.16, 7.24], [8.52, 11.09, 0.75], [1.58, 8.75, 9.22], [2.9, 0.9, 2.34], [11.19, 2.21, 2.1], [3.24, 6.02, 6.5], [10.11, 1.5, 11.42], [9.6, 6.56, 0.34], [1.74, 3.91, 6.26], [10.4, 7.82, 8.35], [8.3, 8.13, 6.63], [6.86, 8.17, 4.1], [4.45, 7.88, 1.72], [9.14, 4.3, 2.23], [4.98, 5.24, 2.94], [7.09, 5.71, 5.38], [11.27, 0.09, 4.62], [6.77, 0.92, 10.41], [0.33, 5.55, 1.87], [1.03, 7.6, 6.55], [9.2, 9.27, 10.3], [10.34, 3.0, 4.63], [5.75, 10.22, 0.67], [0.59, 5.36, 7.95], [8.87, 5.35, 7.18], [8.03, 10.27, 8.27], [6.17, 1.74, 1.72], [0.4, 3.89, 10.95], [0.57, 5.78, 4.79], [5.74, 6.93, 7.24], [9.39, 0.72, 6.6], [8.84, 1.33, 2.75], [4.77, 8.51, 10.41], [10.89, 10.72, 1.93], [3.05, 5.13, 9.58], [0.41, 8.81, 3.74], [5.09, 11.06, 3.9], [7.11, 10.51, 5.67], [9.4, 9.55, 4.33], [1.37, 1.3, 11.37], [2.56, 0.21, 4.96], [7.15, 1.56, 7.32], [1.21, 8.33, 0.82], [5.45, 6.03, 9.94], [5.11, 3.82, 8.13], [7.87, 7.1, 8.94], [0.68, 1.36, 6.71], [2.85, 10.49, 0.02], [3.28, 2.03, 7.36], [2.53, 6.86, 3.14], [4.34, 2.34, 4.23], [4.85, 0.03, 6.85], [3.11, 5.28, 0.92], [4.33, 9.09, 5.91]]}}, "density": {"method": "The volume that VASP's r²SCAN+rVV10 gave after the learned potential's quench.", "known_error": "It was 4% from the measured density (root mean square) in 45 oxide glasses and dense films.", "g_per_cm3": 6.23}, "thermal_conductivity": {"method": "Calculated by the harmonic theory of Allen and Feldman, in r²SCAN+rVV10 without spin, by our plane-wave PAW DFT code. That relaxed the cell's atoms again at its volume, to 0.003 eV/Å, and found its force constants by perturbation theory, at 500 eV and Γ. They were interpolated to 4×4×4 wavevectors, with the long-ranged forces of the Born charges. A mode's diffusivity sums its couplings to the others by the heat flux, and we gave that sum's delta function a Gaussian's standard deviation of 1.1 meV, which is four spacings of the lower half of the modes. The modes have Bose–Einstein statistics, and the structure is frozen at every temperature. Anharmonicity, the long free paths of sound waves, any electrons' heat and a film's interfaces are left out.", "known_error": "It usually reads low, and it failed its check on films. For about 55 bulk oxide glasses at room temperature, it gave a median 0.8 of the measured value, and 0.65 to 1.1 for eight in ten. About a quarter of those were measured as diffusivities, which we multiplied by our own heat capacities. For 19 oxide and nitride films the median was 0.8 too, but that range was 0.5 to 1.6, and it predicted the changes between one laboratory's films no better than assuming none. In–Zn and In–Ga–Zn oxides read 0.45 to 0.75, and no oxide of Hf or Zr could be checked. Other temperatures are nearly unchecked, and the cold values can be much lower still, as Si₃N₄'s was at 100 K.", "at_300_k_w_per_m_k": 0.541, "along_x_y_and_z_at_300_k_w_per_m_k": [0.572, 0.589, 0.463], "by_temperature_w_per_m_k": {"100 K": 0.28, "150 K": 0.38, "200 K": 0.453, "250 K": 0.504, "300 K": 0.541, "400 K": 0.588, "500 K": 0.614, "600 K": 0.63}}, "dielectric_response": {"method": "Perturbation theory in r²SCAN+rVV10 by our DFT code, on a shifted 2×2×2 mesh, with the ions' part from the harmonic modes at Γ. One soft mode can dominate that part in a cell.", "known_error": "These weren't themselves checked against measurements. In 356 oxide cells both constants were a median 2% above those of a method in VASP, whose static constant erred by about 25% against measured oxides. That one was 1.6 to 1.8 times too high for five of nine films with much La or Zr, and only 0.4 to 0.6 of the four highest measured constants, those of Nb₂O₅, SrTa₂O₆, LaLuO₃ and a bismuth borate.", "electronic_dielectric_constant": 3.98, "static_dielectric_constant": 17.5, "mean_born_charges_e": {"Al": 2.76, "Bi": 3.78, "O": -2.18}}, "run_times": ["r²SCAN+rVV10 relaxation, perturbation theory with a field and Allen–Feldman sums in our DFT code (100 atoms): 691 s on 16 vCPUs (AMD EPYC)."]}